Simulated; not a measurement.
{"material": "P-6m2 WC(10-10) on Im-3m Ta(100)", "family": "joints between two conductors", "design": {"substrate": "Ta", "film": "WC", "fit": 1}, "method": "One abrupt interface between two stoichiometric slabs in vacuum, at 0 K, with the film strained to the substrate. Indices are on the axes of each space group's standard setting. Each crystal was relaxed beforehand in r²SCAN+rVV10 in VASP. The learned potential PET-MAD ranked its faces and endings, and with D3 chose the arrangement, and but for magnetic metals and some other magnets set the film's thinning and inner displacements and each slab's far face, which DFT holds as they are. r²SCAN+rVV10 in our DFT code (PAW, 480 eV, dipole correction) relaxed up to 6 Å on each side of the interface, and the same atoms of each slab alone, for up to three pairs of endings. The values are those of the pair with the highest work of separation less the cost of its two cuts, which is the potential's less what the bare slabs gain in DFT.", "check_against_measurements": {"summary": "The works were compared with published values for 30 pairs. The 6 pairs of solid elements, whose values rest on estimated surface energies, were 0.27 J/m² off (root mean square), but the 24 of a metal on a carbide, nitride or boride, mostly measured as liquid drops and then raised by 28% (the median by which the solid metals' calculated surface energies exceed their liquids' measured surface tensions), were 1.3 J/m² too high on average, and their differences hardly beat predicting none (1.15 against 1.26 J/m²). The work functions of 41 faces, nearly all of elements, were 0.31 eV off, and 0.11 eV too low on average. Works between other compounds, and the distance, are unchecked. About a fifth of the library was added after this comparison: most of its magnets, ordered alloys and semimetals, every crystal of over 24 atoms, and those with Pr, Nd or a noble gas.", "properties": {"work of separation": {"bar": "missed, with an error in a change of 1.18 J/m², against a bar of 0.45 and 1.44 for predicting no change", "least_change_taken_as_resolved": "1.45 J/m²"}, "contact potential": {"bar": "missed, with an error in a change of 0.41 eV, against a bar of 0.30 and 0.82 for predicting no change", "least_change_taken_as_resolved": "0.45 eV"}}}, "warnings": ["Nothing tests how far the two crystals would react in time, or whether this interface could be grown. Other faces, endings or oxygen contents can give very different values."], "substrate": {"formula": "Ta", "space_group": "Im-3m", "lattice_lengths_A": [3.294, 3.294, 3.294], "face": "(100)", "cells_in_the_ending": 1, "outer_planes_before_relaxing": "Ta, Ta at 1.6 Å", "bare_work_function_eV": 3.95}, "film": {"formula": "WC", "space_group": "P-6m2", "lattice_lengths_A": [2.905, 2.905, 2.833], "face": "(10-10)", "cells_in_the_ending": 1, "outer_planes_before_relaxing": "C, W at 0.8 Å, C at 2.5 Å", "on_the_relaxed_bare_face": "each element's outermost atom lies at a depth of 0.0 Å for C and 0.6 Å for W", "note": "The lattice lengths are the unstrained crystal's, and the bare levels the strained film's.", "bare_work_function_eV": 5.36}, "fit": "5 cells of WC(10-10) on 4 of Ta(100), with [2-423] along [001], in 43.4 Å² and 78 atoms; the film is strained by +4.0% and +1.4% in the plane and −1.7% along its normal", "values": {"work_of_separation_J_per_m2": 5.21, "shortest_distance_across_A": 2.07, "contact_potential_eV": 1.41}, "standard_errors": {}, "definitions": {"work_of_separation_J_per_m2": "The energy to part the interface into two relaxed slabs, with the film still strained.", "shortest_distance_across_A": "The shortest distance between an atom of the substrate and one of the film.", "contact_potential_eV": "The film's work function less the substrate's, on the bare faces that join."}, "search": ["the learned potential PET-MAD, with D3's dispersion, relaxed 32 placings, and has a work of separation of 5.51 J/m² for this one", "WC ends, before relaxing and in one cell of its face, in C, W at 0.8 Å, C at 2.5 Å"], "other_endings": [], "bonding": "shortest distance across 2.07 Å (C–Ta, the film's atom first); contacts within 1.17 times their covalent radii and 0.7 Å of both atoms' shortest: C–Ta 18.4 per nm² at 2.07–2.52 Å, W–Ta 4.6 per nm² at 2.73 Å", "structure": {"cell_A": [[6.588, 0.0, 0.0], [0.0, 6.588, 0.0], [0.0, 0.0, 35.84]], "symbols": "Ta Ta Ta Ta Ta Ta Ta Ta Ta Ta Ta Ta Ta Ta Ta Ta Ta Ta Ta Ta Ta Ta Ta Ta Ta Ta Ta Ta W C W C W C W C W C W C W C W C W C W C W C W C W C W C W C W C W C W C W C W C W C W C W C W C W C", "substrate_atoms": 28, "positions_from_the_learned_potential_A": [[6.58, 6.59, 6.84], [1.64, 1.64, 8.28], [6.59, 6.59, 9.94], [1.65, 1.65, 11.62], [6.57, 0.0, 13.24], [1.68, 1.6, 14.87], [6.43, 0.14, 16.65], [6.58, 3.29, 6.84], [1.64, 4.94, 8.28], [6.59, 3.29, 9.94], [1.65, 4.94, 11.62], [0.0, 3.29, 13.24], [1.62, 5.0, 14.87], [0.2, 3.11, 16.64], [3.29, 6.59, 6.84], [4.94, 1.64, 8.28], [3.29, 6.59, 9.94], [4.94, 1.65, 11.62], [3.31, 0.0, 13.24], [4.88, 1.71, 14.88], [3.46, 6.46, 16.65], [3.29, 3.29, 6.84], [4.94, 4.94, 8.28], [3.29, 3.29, 9.94], [4.94, 4.94, 11.62], [3.29, 3.31, 13.24], [5.01, 4.89, 14.88], [3.11, 3.5, 16.64], [2.3, 5.28, 29.0], [0.32, 5.94, 28.33], [0.98, 4.62, 26.63], [1.64, 0.01, 25.79], [2.3, 5.28, 24.14], [0.33, 5.94, 23.32], [0.98, 4.62, 21.66], [1.65, 0.01, 20.86], [2.29, 5.28, 19.17], [0.33, 5.93, 18.5], [6.25, 3.96, 29.0], [4.28, 4.62, 28.33], [4.94, 3.31, 26.63], [5.6, 5.28, 25.79], [6.25, 3.96, 24.14], [4.28, 4.62, 23.32], [4.94, 3.31, 21.66], [5.58, 5.29, 20.85], [6.25, 3.97, 19.19], [4.22, 4.67, 18.29], [3.62, 2.64, 29.0], [1.64, 3.3, 28.33], [2.3, 1.99, 26.63], [2.96, 3.96, 25.79], [3.62, 2.65, 24.14], [1.65, 3.3, 23.32], [2.31, 1.99, 21.66], [2.97, 3.96, 20.83], [3.64, 2.64, 19.19], [1.65, 3.3, 18.32], [0.98, 1.33, 29.0], [5.59, 1.99, 28.33], [6.25, 0.67, 26.63], [0.33, 2.65, 25.79], [0.98, 1.33, 24.14], [5.6, 1.99, 23.32], [6.26, 0.67, 21.67], [0.33, 2.65, 20.83], [1.01, 1.33, 19.17], [5.66, 1.94, 18.29], [4.93, 0.01, 29.0], [2.96, 0.67, 28.33], [3.62, 5.94, 26.63], [4.28, 1.33, 25.79], [4.94, 0.01, 24.14], [2.96, 0.67, 23.32], [3.62, 5.94, 21.67], [4.3, 1.32, 20.85], [4.94, 0.01, 19.18], [2.97, 0.68, 18.5]], "relaxed_positions_A": [[6.58, 6.59, 6.84], [1.64, 1.64, 8.28], [6.59, 6.59, 9.94], [1.65, 1.65, 11.62], [6.57, 0.01, 13.26], [1.68, 1.61, 14.89], [6.42, 0.12, 16.64], [6.58, 3.29, 6.84], [1.64, 4.94, 8.28], [6.59, 3.29, 9.94], [1.65, 4.94, 11.62], [0.01, 3.28, 13.27], [1.62, 4.99, 14.89], [0.19, 3.11, 16.63], [3.29, 6.59, 6.84], [4.94, 1.64, 8.28], [3.29, 6.59, 9.94], [4.94, 1.65, 11.62], [3.31, -0.0, 13.26], [4.88, 1.7, 14.9], [3.46, 6.48, 16.64], [3.29, 3.29, 6.84], [4.94, 4.94, 8.28], [3.29, 3.29, 9.94], [4.94, 4.94, 11.62], [3.29, 3.31, 13.27], [5.0, 4.89, 14.9], [3.1, 3.49, 16.63], [2.3, 5.28, 29.0], [0.32, 5.94, 28.33], [0.99, 4.62, 26.63], [1.65, 0.01, 25.79], [2.3, 5.28, 24.14], [0.33, 5.94, 23.32], [0.99, 4.62, 21.65], [1.65, 0.01, 20.85], [2.29, 5.28, 19.16], [0.33, 5.93, 18.49], [6.25, 3.96, 29.0], [4.28, 4.62, 28.33], [4.94, 3.3, 26.63], [5.6, 5.28, 25.79], [6.26, 3.96, 24.14], [4.28, 4.62, 23.32], [4.94, 3.3, 21.65], [5.59, 5.28, 20.84], [6.25, 3.97, 19.17], [4.2, 4.69, 18.25], [3.62, 2.64, 29.0], [1.64, 3.3, 28.33], [2.3, 1.98, 26.63], [2.96, 3.96, 25.79], [3.62, 2.64, 24.14], [1.65, 3.3, 23.32], [2.31, 1.98, 21.65], [2.96, 3.96, 20.8], [3.64, 2.63, 19.17], [1.65, 3.3, 18.31], [0.98, 1.32, 29.0], [5.6, 1.98, 28.33], [6.26, 0.67, 26.63], [0.33, 2.64, 25.79], [0.99, 1.32, 24.14], [5.6, 1.98, 23.32], [6.26, 0.67, 21.65], [0.33, 2.64, 20.8], [1.01, 1.32, 19.16], [5.69, 1.91, 18.25], [4.94, 0.0, 29.0], [2.96, 0.66, 28.33], [3.62, 5.94, 26.63], [4.28, 1.32, 25.79], [4.94, 0.01, 24.14], [2.97, 0.66, 23.32], [3.62, 5.93, 21.65], [4.3, 1.32, 20.84], [4.94, 0.01, 19.16], [2.97, 0.67, 18.49]], "largest_force_eV_per_A": 0.028}, "run_times": ["structure search with the learned potential PET-MAD and D3 (78 atoms): 130 s on 16 vCPUs (AMD EPYC).", "r²SCAN+rVV10 relaxation of a slab in our DFT code, 3 runs (28 to 78 atoms): 51 to 231 s each on 16 vCPUs (AMD EPYC, Intel Xeon).", "r²SCAN+rVV10 single point of a slab in our DFT code, 3 runs (28 to 78 atoms): 15 to 129 s each on 16 vCPUs (AMD EPYC)."]}